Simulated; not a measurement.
{"formula": "Ti2NbFe5B2", "space_group": "P4/mbm", "property": "plasma frequency and Fermi velocity", "method": {"name": "r²SCAN", "program": "The DFT code and BoltzTraP2 26.3.1", "known_error": "In our tests on 28 metals, its plasma frequencies missed the measured ones by 13% in the median and were mostly too high, most of all in the magnets Fe and FeSn, at 1.7 and 2.6 times the measured."}, "notes": ["BoltzTraP2 interpolated the bands from 255 irreducible k-points. The sums over the Fermi surface are at 300 K, without spin–orbit coupling. The plasma frequency is Drude's, unscreened. All electrons are taken to have one mean free path λ, which isn't calculated. Correlations that make electrons heavier are left out.", "The remaining notes are on the crystal's structure and ground state.", "r²SCAN puts the magnetic metals Cr, Fe and Co too low in energy beside many of their compounds, so one that has been made can seem unstable, most of all where that element is among its competing phases."], "structure": {"cell": {"a": 8.67, "c": 2.903}, "sites": [["Ti", "4g", 0.174, 0.674, 0], ["Nb", "2a", 0, 0, 0], ["Fe", "2c", 0, 0.5, 0.5], ["Fe", "8j", 0.0705, 0.2212, 0.5], ["B", "4g", 0.3797, 0.8797, 0]], "relaxed_in": "r²SCAN", "starting_structure": "a calculated one from the Alexandria database"}, "values": {"plasma_frequency_eV": 1.95, "rms_fermi_velocity_1e5_m_per_s": 1.98, "resistivity_times_mean_free_path_1e-16_ohm_m2": 27.4, "lowest_plasma_frequency_eV": 1.76, "highest_plasma_frequency_eV": 2.29, "resistivity_times_mean_free_path_along_best_axis_1e-16_ohm_m2": 19.2, "resistivity_times_mean_free_path_along_worst_axis_1e-16_ohm_m2": 34.8}, "ground_state": {"method": "r²SCAN", "program": "dft", "energy_above_hull_meV_per_atom": 202, "magnetic_order": "none"}, "notes_on_the_results": {"notes": ["The plasma frequency is 1.76 eV in the ab plane and 2.29 along c, with a root mean square of 1.95. On their own k-mesh, these sums have 0.41 states per eV and atom at the Fermi level.", "The resistivity times λ is 34.8 × 10⁻¹⁶ Ω m² in the ab plane and 19.2 along c, with a harmonic mean of 27.4."]}, "run_times": {"this_property": ["r²SCAN single point with band energies, 5 runs (20 atoms, 224 k-points): from 21 s (bands at 50 k-points) to 59 s (bands at 320 k-points) on 16 vCPUs (Intel Xeon), summing to 3.1 min.", "BoltzTraP2, band interpolation and Boltzmann transport, 3 runs (20 atoms): from 3 s (9 bands, 50 irreducible k-points) to 6 s (10 bands, 255 irreducible k-points) on 4 vCPUs (AMD EPYC), summing to 12 s.", "Together these used 50 vCPU-minutes."]}}